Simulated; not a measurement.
{"formula": "MoB2O6", "space_group": "C2", "property": "refractive index and optical absorption", "method": {"name": "r²SCAN by independent particles, moved to HSE06's gap, without excitons, local fields, phonons or spin–orbit coupling", "program": "dft", "known_error": "In our tests on 54 crystals with direct gaps over 1.2 eV, it missed the refractive index measured below the gap by 3% on average, while Abbe numbers were about a quarter too high, and absorption near the edge was often only half the measured."}, "notes": ["The onsets share the error of HSE06's gap. In our tests on 35 oxides of early transition metals to which it gave over 4 eV, HSE06's gap was always wider than the measured one, mostly an edge of absorption, by 1.0 eV on average.", "Coordinates of k are in the reciprocal axes of the conventional cell.", "The remaining notes are on the crystal's structure and ground state.", "In a wide-gap oxide of Ti, V, Nb, Ta, Mo or W, the gap in r²SCAN is typically 0 to 15% below the measured edge of absorption, by our tests."], "structure": {"cell": {"a": 8.753, "b": 4.339, "c": 5.11, "beta": 91.14}, "sites": [["Mo", "2a", 0, 0, 0], ["B", "4c", 0.2426, 0.3461, 0.3737], ["O", "4c", 0.1006, 0.2436, 0.2196], ["O", "4c", 0.1281, 0.7688, 0.8231], ["O", "4c", 0.2368, 0.6698, 0.3992]], "relaxed_in": "r²SCAN", "starting_structure": "a calculated one from the Open Quantum Materials Database"}, "values": {"refractive_index_at_long_wavelengths": 2.01, "electronic_permittivity": 4.03, "refractive_index_at_589_nm": 2.07, "refractive_index_at_589_nm_by_polarisation": {"along b": 1.99, "at 12° from c": 2.1, "at 11° from a": 2.12}, "birefringence_at_long_wavelengths": 0.114, "birefringence_at_589_nm": 0.135, "abbe_number": 23, "onset_of_direct_absorption_at_1_per_μm_eV": 4.31, "onset_above_band_gap_eV": 0.12, "onset_of_direct_absorption_at_10_per_μm_eV": 4.53, "direct_absorption_at_589_nm_per_μm": 0, "efficiency_of_an_ideal_solar_cell_0.5_μm_thick_by_direct_absorption_percent": 0.0}, "ground_state": {"method": "r²SCAN", "program": "dft", "energy_above_hull_meV_per_atom": 71, "magnetic_order": "none"}, "notes_on_the_results": {"notes": ["Every transition is moved up by 1.08 eV, which makes the least direct gap 4.30 eV, as in HSE06. The band gap in HSE06 is 4.19 eV, and without phonons nothing is absorbed between the two.", "The transition across r²SCAN's least direct gap, at the zone-boundary point k = (0, 0, 0.5), is weak: its Kane energy 2|p|²/m is 0.28 eV, as a mean over polarisations. The first transition at that point whose mean Kane energy is 1 eV or more lies 2.40 eV higher.", "Some polarisation reaches 1 per μm at 4.30 eV, and at 4.43 eV all of them do, a spread of 0.13 eV. The first polarisation lies at 27° from c and the last along b, 90° apart.", "Up to 11 eV, the mean ε₂, smoothed by 0.1 eV, has peaks of 3.6 at 4.7 eV, 4.3 at 5.4 eV, 5.5 at 6.8 eV and 2.2 at 10.6 eV."]}, "run_times": {"this_property": ["HSE06 single point with band energies (9 atoms, 75 k-points, bands at 7 k-points): 9 s on 16 vCPUs (AMD EPYC).", "r²SCAN single point with independent-particle optics (9 atoms, 200 k-points, 100-point k-mesh for the optics, 57 bands, k·p interpolation between the k-points): 27 s on 4 vCPUs (AMD EPYC).", "r²SCAN single point with independent-particle optics (9 atoms, 200 k-points, 1 k-point for the optics, 19 empty bands): 14 s on 4 vCPUs (AMD EPYC).", "Together these used 5.1 vCPU-minutes."]}}